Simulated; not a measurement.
{"formula": "Na3GaH6", "space_group": "Cmc2_1", "property": "effective masses", "method": {"name": "r²SCAN without spin–orbit coupling or phonons, as the bare bands' conductivity masses, averaged over each edge's carriers at 300 K", "program": "The DFT code and BoltzTraP2 26.3.1", "known_error": "In our tests against HSE06 with spin–orbit coupling, r²SCAN's mean masses were 8% off for the electrons of 12 semiconductors and 13% off for the holes of nine, which were mostly too light."}, "notes": ["A carrier's mass is the harmonic mean over directions.", "The distance to the next band is the least at one k-point, among the states within 0.1 eV of the edge.", "Coordinates of k are in the reciprocal axes of the conventional cell.", "The remaining notes are on the crystal's structure and ground state.", "The gap in r²SCAN is typically 20 to 30% too narrow, by our tests."], "structure": {"cell": {"a": 9.339, "b": 10.507, "c": 6.082}, "sites": [["Na", "4a", 0, 0.0632, 0], ["Na", "8b", 0.2151, 0.4021, 0.0208], ["Ga", "4a", 0, 0.3326, 0.5939], ["H", "4a", 0, 0.287, 0.8478], ["H", "4a", 0, 0.4842, 0.6064], ["H", "8b", 0.1403, 0.2857, 0.4744], ["H", "8b", 0.1651, 0.0095, 0.2575]], "relaxed_in": "r²SCAN", "starting_structure": "a calculated one from the Alexandria database"}, "values": {"electron_mass_mₑ": 0.75, "electron_masses_by_direction_mₑ": {"along c": 0.49, "along a": 1.0, "along b": 1.0}, "electron_density_of_states_mass_mₑ": 1.2, "effective_density_of_conduction_states_at_300_K_per_cm3": 3.4e+19, "conduction_bottom_at": "near k = (0, 0.52, 0)", "distance_to_the_next_conduction_band_eV": 0.34, "hole_mass_mₑ": 2.3, "hole_masses_by_direction_mₑ": {"along c": 0.9, "along a": 8.2, "along b": 18}, "hole_density_of_states_mass_mₑ": 5.5, "effective_density_of_valence_states_at_300_K_per_cm3": 3.2e+20, "valence_top_at": "near k = (0.33, 0, 0)", "distance_to_the_next_valence_band_eV": 0.5}, "ground_state": {"method": "r²SCAN", "program": "dft", "energy_above_hull_meV_per_atom": 51, "magnetic_order": "none"}, "run_times": {"this_property": ["r²SCAN single point with band energies, 5 runs (20 atoms, 32 k-points): from 7 s (bands at 39 k-points) to 26 s (bands at 320 k-points) on 16 vCPUs (Intel Xeon), summing to 91 s.", "r²SCAN single point with band energies, 2 runs (20 atoms, 32 k-points): 17 s (bands at 2 k-points) and 19 s (bands at 6 k-points) on 4 vCPUs (Intel Xeon).", "BoltzTraP2, band interpolation and Boltzmann transport (20 atoms, 3 bands, 412 irreducible k-points): 13 s on 4 vCPUs (AMD EPYC).", "Together these used 28 vCPU-minutes."]}}